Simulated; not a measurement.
{"material": "amorphous Ti₀.₇Ta₀.₃O₁.₅₆N₀.₃₉ on GaSb", "family": "amorphous insulators on silicon, germanium and other cubic channels", "design": {"channel": "GaSb", "host": "Ti", "guest": "Ta", "share": 0.3, "nitrogen": 0.2}, "what": "one periodic stack of amorphous Ti₀.₇Ta₀.₃O₁.₅₆N₀.₃₉ and GaSb(001), with two interfaces", "formula": "Ga48Ta16Ti37N22O93Sb40", "method": "A stack is periodic, with two abrupt interfaces on GaSb(001), and has no native oxide, interlayer, hydrogen or fixed charge. Both of the channel's faces end in Ga. The insulator has just enough extra anions to take the electrons of the faces' cut bonds. The insulator was melted and quenched between the faces by the learned potential PET-MAD, with every mass set to 25 u, under restraints that keep the channel whole, its back bonds free of anions, the anions apart and the film unpolarised. Then r²SCAN relaxed it for up to about eight steps at one k-point, with the channel's inner planes held, and lined up the two sides by the potentials at their atoms. The insulator's edges are medians over 6 cells of the glass alone, which PET-MAD quenched and r²SCAN relaxed. They are from PBE0 with 1/ε∞ of exact exchange, in one snapshot of PET-MAD's zero-point and 300 K vibrations. The channel's edges are HSE06's at r²SCAN's lattice, with the valence edge raised as spin–orbit coupling raises r²SCAN's. The code is our DFT code, but for the channel's lattice and spin–orbit shift and the glass's ε∞, which are VASP's.", "check_against_measurements": {"summary": "This method failed its check, against internal photoemission from one group on 12 channels and photoemission from seven groups on silicon. Between channels, a change in the insulator's conduction edge over the channel's valence edge was 0.68 eV off (root mean square), where 0.5 was allowed and predicting no change gives 0.70. A change of insulator was 0.69 eV off for electrons, against 0.64, and 0.87 for holes, against 0.92. Without silica, both were about twice as far off as predicting no change. Against internal photoemission, the conduction edges of insulators other than silica lay 0.5 eV too low on silicon, on average, and 0.5 eV too high on germanium. Barriers for holes were 0.7 eV too high on average, and Al₂O₃'s and HfO₂'s on silicon 0.9 to 2.3 eV too high. Nine of the alloy channels weren't compared, SiGe among them. The channel's gap, which the barrier for electrons subtracts, is unchecked, as are the density, the permittivity and the bonds.", "properties": {}}, "caveats": ["The potential feels no long-range field, and it sets where the ions near the interface end up, and so the interface's dipole. Melting eight pairs again in r²SCAN moved their mean barriers by up to 0.7 eV, and the standard errors leave that out.", "A stack has a gap if r²SCAN gives it over 0.3 eV at its one k-point. The others are averaged in, and the mean is unsound if they are the majority.", "By our own rule, a cell is partly crystallised if its cations' strongest Bragg peak is over half a perfect crystal's. Glassy ones have 0.15 to 0.4 of it, and some lie between.", "The hybrid's gaps of these glasses can miss those of real films by about 2 eV either way. Silica's is 9.9 eV against a measured 8.9 (Afanas'ev and Stesmans, 2000)."], "this_stack": {"electron_barrier_ev": 0.732, "hole_barrier_ev": 2.518, "r2scan_gap_at_one_k_point_ev": 0.79}, "mean_of_all_stacks": {"electron_barrier_ev": 0.608, "hole_barrier_ev": 2.64, "percent_with_a_gap": 100.0}, "partly_crystallised": false, "strongest_bragg_peak_of_the_cations": 0.172, "mean_atom_of_the_channel_faces": {"bonds_to_insulator_anions": 2.0, "bonds_to_insulator_cations": 0.125, "bonds_along_the_face": 0.0, "share_with_under_four_bonds": 0.062}, "largest_force_left_ev_angstrom": 0.328, "quench_ps": 13.8, "structure_from_learned_potential": {"lattice_angstrom": [[12.272, 0.0, 0.0], [0.0, 12.272, 0.0], [0.0, 0.0, 33.069]], "sites_fractional": [["Ga", 0.0298, 0.0291, 0.4715], ["Ga", 0.2303, 0.2293, 0.471], ["Ga", 0.9688, 0.461, 0.4727], ["Ga", 0.2867, 0.8031, 0.4624], ["Ga", 0.5392, 0.0214, 0.4523], ["Ga", 0.7479, 0.238, 0.4638], ["Ga", 0.5024, 0.5301, 0.4477], ["Ga", 0.7124, 0.7117, 0.4669], ["Sb", 0.1248, 0.3734, 0.4229], ["Sb", 0.3727, 0.1278, 0.4195], ["Sb", 0.1219, 0.8843, 0.4215], ["Sb", 0.3627, 0.6486, 0.4112], ["Sb", 0.624, 0.3711, 0.4176], ["Sb", 0.8833, 0.1212, 0.4193], ["Sb", 0.6369, 0.8636, 0.4147], ["Sb", 0.871, 0.6145, 0.4246], ["Ga", 0.0019, 0.2528, 0.3732], ["Ga", 0.2515, 0.0014, 0.3722], ["Ga", 0.9975, 0.7463, 0.3751], ["Ga", 0.2419, 0.4968, 0.3723], ["Ga", 0.497, 0.2484, 0.3715], ["Ga", 0.7573, 0.0016, 0.3716], ["Ga", 0.5045, 0.7566, 0.3678], ["Ga", 0.7512, 0.4979, 0.3724], ["Sb", 0.125, 0.125, 0.3247], ["Sb", 0.375, 0.375, 0.3247], ["Sb", 0.125, 0.625, 0.3247], ["Sb", 0.375, 0.875, 0.3247], ["Sb", 0.625, 0.125, 0.3247], ["Sb", 0.875, 0.375, 0.3247], ["Sb", 0.625, 0.625, 0.3247], ["Sb", 0.875, 0.875, 0.3247], ["Ga", 0.0, 0.0, 0.2783], ["Ga", 0.25, 0.25, 0.2783], ["Ga", 0.0, 0.5, 0.2783], ["Ga", 0.25, 0.75, 0.2783], ["Ga", 0.5, 0.0, 0.2783], ["Ga", 0.75, 0.25, 0.2783], ["Ga", 0.5, 0.5, 0.2783], ["Ga", 0.75, 0.75, 0.2783], ["Sb", 0.125, 0.375, 0.2319], ["Sb", 0.375, 0.125, 0.2319], ["Sb", 0.125, 0.875, 0.2319], ["Sb", 0.375, 0.625, 0.2319], ["Sb", 0.625, 0.375, 0.2319], ["Sb", 0.875, 0.125, 0.2319], ["Sb", 0.625, 0.875, 0.2319], ["Sb", 0.875, 0.625, 0.2319], ["Ga", 0.0, 0.25, 0.1855], ["Ga", 0.25, 0.0, 0.1855], ["Ga", 0.0, 0.75, 0.1855], ["Ga", 0.25, 0.5, 0.1855], ["Ga", 0.5, 0.25, 0.1855], ["Ga", 0.75, 0.0, 0.1855], ["Ga", 0.5, 0.75, 0.1855], ["Ga", 0.75, 0.5, 0.1855], ["Sb", 0.125, 0.125, 0.1392], ["Sb", 0.375, 0.375, 0.1392], ["Sb", 0.125, 0.625, 0.1392], ["Sb", 0.375, 0.875, 0.1392], ["Sb", 0.625, 0.125, 0.1392], ["Sb", 0.875, 0.375, 0.1392], ["Sb", 0.625, 0.625, 0.1392], ["Sb", 0.875, 0.875, 0.1392], ["Ga", 0.0, 0.0022, 0.0923], ["Ga", 0.244, 0.2547, 0.0929], ["Ga", 0.0015, 0.5003, 0.0899], ["Ga", 0.25, 0.7451, 0.094], ["Ga", 0.5073, 0.9964, 0.0922], ["Ga", 0.7522, 0.246, 0.0904], ["Ga", 0.5033, 0.4981, 0.0922], ["Ga", 0.7477, 0.7484, 0.0909], ["Sb", 0.1353, 0.3821, 0.0407], ["Sb", 0.3664, 0.119, 0.0524], ["Sb", 0.1181, 0.8646, 0.05], ["Sb", 0.3746, 0.6219, 0.0484], ["Sb", 0.6146, 0.3621, 0.0441], ["Sb", 0.8772, 0.1184, 0.0424], ["Sb", 0.6238, 0.8697, 0.0429], ["Sb", 0.8734, 0.6247, 0.0434], ["Ga", 0.985, 0.2703, 0.999], ["Ga", 0.2677, 0.9632, 0.0093], ["Ga", 0.9816, 0.7734, 0.9974], ["Ga", 0.2935, 0.4837, 0.9935], ["Ga", 0.4484, 0.2608, 0.0021], ["Ga", 0.78, 0.9601, 0.9976], ["Ga", 0.458, 0.7751, 0.001], ["Ga", 0.7571, 0.4756, 0.003], ["O", 0.6729, 0.1931, 0.5952], ["O", 0.689, 0.9356, 0.7911], ["O", 0.2953, 0.6952, 0.626], ["O", 0.593, 0.3756, 0.7605], ["N", 0.2955, 0.3744, 0.5863], ["N", 0.9523, 0.5789, 0.7324], ["Ta", 0.4471, 0.6583, 0.7369], ["Ti", 0.8487, 0.4647, 0.7193], ["Ta", 0.4154, 0.329, 0.9142], ["Ta", 0.4548, 0.6727, 0.6113], ["O", 0.9621, 0.949, 0.513], ["N", 0.3228, 0.7285, 0.7781], ["N", 0.3062, 0.314, 0.5096], ["Ta", 0.542, 0.1309, 0.6223], ["Ta", 0.4076, 0.6015, 0.9175], ["N", 0.7148, 0.3799, 0.6897], ["Ta", 0.8933, 0.4143, 0.9311], ["O", 0.7515, 0.5876, 0.6642], ["O", 0.6113, 0.3958, 0.6183], ["Ti", 0.1558, 0.1369, 0.6986], ["Ti", 0.2514, 0.2813, 0.6293], ["Ti", 0.6257, 0.081, 0.5294], ["Ti", 0.4048, 0.0901, 0.7045], ["O", 0.8615, 0.2011, 0.6526], ["Ti", 0.6356, 0.5093, 0.6708], ["O", 0.9033, 0.7454, 0.6514], ["N", 0.268, 0.5728, 0.947], ["Ti", 0.8348, 0.4098, 0.8264], ["O", 0.8868, 0.2541, 0.8175], ["O", 0.1225, 0.3687, 0.8531], ["O", 0.7207, 0.0224, 0.9529], ["O", 0.3182, 0.9578, 0.5871], ["O", 0.9097, 0.0857, 0.7779], ["Ta", 0.2582, 0.7706, 0.6727], ["O", 0.5866, 0.0574, 0.8797], ["Ti", 0.1664, 0.8007, 0.7722], ["Ti", 0.1247, 0.6125, 0.9286], ["N", 0.4402, 0.2395, 0.6117], ["O", 0.5708, 0.5645, 0.7202], ["O", 0.3471, 0.5452, 0.7217], ["O", 0.4354, 0.0482, 0.8026], ["N", 0.3906, 0.3771, 0.9712], ["Ta", 0.1739, 0.3257, 0.7987], ["O", 0.0046, 0.5149, 0.9284], ["Ti", 0.7251, 0.7293, 0.5667], ["O", 0.4172, 0.5227, 0.4955], ["Ti", 0.2819, 0.4168, 0.7109], ["O", 0.2873, 0.3444, 0.759], ["O", 0.3574, 0.1023, 0.526], ["O", 0.5619, 0.7875, 0.7413], ["O", 0.739, 0.8861, 0.8751], ["O", 0.2869, 0.1287, 0.66], ["Ti", 0.5551, 0.9059, 0.7747], ["Ti", 0.0931, 0.591, 0.7422], ["Ti", 0.9401, 0.0752, 0.6673], ["N", 0.4903, 0.3926, 0.5539], ["O", 0.8182, 0.1069, 0.8758], ["O", 0.345, 0.023, 0.8836], ["O", 0.8826, 0.868, 0.9797], ["O", 0.4334, 0.226, 0.8679], ["Ti", 0.0722, 0.5677, 0.8287], ["Ti", 0.4623, 0.088, 0.8574], ["O", 0.3415, 0.8664, 0.506], ["O", 0.8314, 0.383, 0.7675], ["O", 0.9164, 0.9491, 0.8311], ["O", 0.164, 0.7194, 0.7166], ["O", 0.5311, 0.0336, 0.5765], ["N", 0.4956, 0.5571, 0.6453], ["O", 0.6857, 0.4653, 0.832], ["O", 0.0107, 0.1339, 0.7152], ["O", 0.9225, 0.4724, 0.6615], ["Ti", 0.8186, 0.868, 0.6512], ["Ti", 0.7193, 0.0154, 0.8995], ["O", 0.637, 0.1941, 0.6671], ["O", 0.0259, 0.5669, 0.6035], ["Ta", 0.2827, 0.0543, 0.7922], ["O", 0.2252, 0.1731, 0.5873], ["O", 0.1402, 0.485, 0.7855], ["N", 0.3945, 0.7728, 0.6979], ["O", 0.8135, 0.6199, 0.586], ["O", 0.573, 0.3495, 0.9107], ["O", 0.4747, 0.6905, 0.9551], ["O", 0.6501, 0.1133, 0.4725], ["Ti", 0.1007, 0.1582, 0.5493], ["O", 0.8065, 0.349, 0.587], ["O", 0.1302, 0.6283, 0.8742], ["Ti", 0.6259, 0.5098, 0.779], ["Ta", 0.5397, 0.5512, 0.5348], ["O", 0.4853, 0.0218, 0.6593], ["Ti", 0.2084, 0.0233, 0.6141], ["O", 0.5946, 0.6183, 0.4808], ["Ti", 0.6624, 0.4567, 0.8944], ["O", 0.8658, 0.3666, 0.9882], ["O", 0.9512, 0.338, 0.714], ["N", 0.9353, 0.1573, 0.5503], ["O", 0.7521, 0.4923, 0.9449], ["Ta", 0.6369, 0.3291, 0.5603], ["O", 0.0035, 0.2894, 0.9378], ["O", 0.0758, 0.9026, 0.7484], ["O", 0.498, 0.8445, 0.8215], ["O", 0.6741, 0.4672, 0.5347], ["O", 0.961, 0.468, 0.5317], ["O", 0.3742, 0.8875, 0.9849], ["N", 0.1257, 0.1336, 0.4946], ["O", 0.7552, 0.0196, 0.5451], ["O", 0.5039, 0.8113, 0.6331], ["Ti", 0.3139, 0.4557, 0.5351], ["Ti", 0.9339, 0.9448, 0.7499], ["N", 0.2649, 0.0782, 0.7368], ["N", 0.2437, 0.2413, 0.9131], ["O", 0.1092, 0.3642, 0.6247], ["O", 0.3761, 0.4543, 0.8888], ["O", 0.8737, 0.8145, 0.7672], ["O", 0.362, 0.6903, 0.8751], ["O", 0.0557, 0.3104, 0.5543], ["O", 0.0894, 0.0779, 0.6514], ["O", 0.2353, 0.184, 0.8171], ["Ti", 0.8931, 0.6076, 0.6306], ["O", 0.679, 0.8723, 0.676], ["Ta", 0.8946, 0.3141, 0.5409], ["O", 0.7524, 0.2006, 0.7415], ["O", 0.0689, 0.7197, 0.9574], ["O", 0.211, 0.0423, 0.9651], ["Ti", 0.0827, 0.4638, 0.5715], ["O", 0.5602, 0.5608, 0.8983], ["O", 0.433, 0.169, 0.9516], ["O", 0.063, 0.2666, 0.7733], ["O", 0.0937, 0.0187, 0.5758], ["O", 0.8981, 0.9854, 0.6188], ["N", 0.9269, 0.5334, 0.8235], ["N", 0.882, 0.959, 0.6961], ["O", 0.4826, 0.201, 0.7193], ["Ti", 0.7454, 0.2821, 0.6416], ["Ti", 0.6357, 0.2682, 0.7226], ["Ti", 0.8989, 0.2346, 0.7594], ["O", 0.4849, 0.9747, 0.7297], ["Ti", 0.7947, 0.8627, 0.8242], ["O", 0.1795, 0.5209, 0.5358], ["O", 0.7585, 0.7601, 0.5153], ["O", 0.2168, 0.9067, 0.6555], ["Ti", 0.3998, 0.9717, 0.5405], ["Ta", 0.4192, 0.7143, 0.8216], ["O", 0.5433, 0.214, 0.5332], ["O", 0.0472, 0.1468, 0.8669], ["Ti", 0.5344, 0.8736, 0.6823], ["O", 0.1465, 0.4883, 0.6997], ["Ti", 0.1022, 0.2618, 0.8932], ["O", 0.1724, 0.2846, 0.6893], ["O", 0.2217, 0.9205, 0.8053], ["Ti", 0.3849, 0.242, 0.5503], ["O", 0.7579, 0.5715, 0.76], ["O", 0.3526, 0.3772, 0.6635], ["N", 0.4007, 0.557, 0.5737], ["N", 0.5752, 0.6786, 0.568], ["Ti", 0.045, 0.3941, 0.6747], ["N", 0.8211, 0.3805, 0.8832], ["O", 0.7425, 0.2528, 0.522], ["N", 0.0717, 0.6896, 0.7908], ["O", 0.7566, 0.8413, 0.5992], ["Ta", 0.9014, 0.0116, 0.5595], ["Ti", 0.9215, 0.103, 0.8381], ["O", 0.7976, 0.7133, 0.8257], ["Ta", 0.4415, 0.4258, 0.612], ["O", 0.884, 0.3342, 0.4816], ["Ti", 0.876, 0.6574, 0.7835], ["Ta", 0.3052, 0.1073, 0.9294], ["N", 0.5056, 0.6087, 0.7942], ["O", 0.5358, 0.9727, 0.5067]]}, "structure_after_r2scan": {"lattice_angstrom": [[12.272, 0.0, 0.0], [0.0, 12.272, 0.0], [0.0, 0.0, 33.069]], "sites_fractional": [["Ga", 0.0308, 0.0314, 0.4714], ["Ga", 0.2313, 0.2312, 0.4706], ["Ga", 0.9652, 0.4645, 0.4698], ["Ga", 0.2842, 0.8048, 0.4615], ["Ga", 0.5363, 0.0202, 0.4517], ["Ga", 0.7448, 0.2371, 0.4614], ["Ga", 0.4996, 0.5336, 0.4469], ["Ga", 0.7136, 0.7159, 0.4676], ["Sb", 0.1233, 0.3742, 0.423], ["Sb", 0.3713, 0.127, 0.4198], ["Sb", 0.1205, 0.8862, 0.4212], ["Sb", 0.3606, 0.6505, 0.4104], ["Sb", 0.6199, 0.3732, 0.4181], ["Sb", 0.8839, 0.1221, 0.4192], ["Sb", 0.6366, 0.8647, 0.415], ["Sb", 0.8678, 0.6169, 0.4242], ["Ga", 0.0015, 0.2529, 0.3726], ["Ga", 0.2517, 0.0007, 0.3717], ["Ga", 0.9971, 0.7464, 0.3747], ["Ga", 0.2409, 0.4958, 0.3719], ["Ga", 0.4956, 0.248, 0.3713], ["Ga", 0.7579, 0.0016, 0.3714], ["Ga", 0.5053, 0.7574, 0.3676], ["Ga", 0.7496, 0.4975, 0.3721], ["Sb", 0.125, 0.125, 0.3247], ["Sb", 0.375, 0.375, 0.3247], ["Sb", 0.125, 0.625, 0.3247], ["Sb", 0.375, 0.875, 0.3247], ["Sb", 0.625, 0.125, 0.3247], ["Sb", 0.875, 0.375, 0.3247], ["Sb", 0.625, 0.625, 0.3247], ["Sb", 0.875, 0.875, 0.3247], ["Ga", 0.0, 0.0, 0.2783], ["Ga", 0.25, 0.25, 0.2783], ["Ga", 0.0, 0.5, 0.2783], ["Ga", 0.25, 0.75, 0.2783], ["Ga", 0.5, 0.0, 0.2783], ["Ga", 0.75, 0.25, 0.2783], ["Ga", 0.5, 0.5, 0.2783], ["Ga", 0.75, 0.75, 0.2783], ["Sb", 0.125, 0.375, 0.2319], ["Sb", 0.375, 0.125, 0.2319], ["Sb", 0.125, 0.875, 0.2319], ["Sb", 0.375, 0.625, 0.2319], ["Sb", 0.625, 0.375, 0.2319], ["Sb", 0.875, 0.125, 0.2319], ["Sb", 0.625, 0.875, 0.2319], ["Sb", 0.875, 0.625, 0.2319], ["Ga", 0.0, 0.25, 0.1855], ["Ga", 0.25, 0.0, 0.1855], ["Ga", 0.0, 0.75, 0.1855], ["Ga", 0.25, 0.5, 0.1855], ["Ga", 0.5, 0.25, 0.1855], ["Ga", 0.75, 0.0, 0.1855], ["Ga", 0.5, 0.75, 0.1855], ["Ga", 0.75, 0.5, 0.1855], ["Sb", 0.125, 0.125, 0.1392], ["Sb", 0.375, 0.375, 0.1392], ["Sb", 0.125, 0.625, 0.1392], ["Sb", 0.375, 0.875, 0.1392], ["Sb", 0.625, 0.125, 0.1392], ["Sb", 0.875, 0.375, 0.1392], ["Sb", 0.625, 0.625, 0.1392], ["Sb", 0.875, 0.875, 0.1392], ["Ga", 0.0004, 0.0027, 0.0928], ["Ga", 0.2438, 0.2547, 0.0928], ["Ga", 0.0014, 0.5007, 0.0897], ["Ga", 0.2492, 0.7453, 0.0942], ["Ga", 0.5082, 0.9961, 0.0922], ["Ga", 0.7524, 0.2459, 0.0907], ["Ga", 0.5032, 0.4979, 0.0926], ["Ga", 0.7476, 0.7484, 0.0907], ["Sb", 0.1353, 0.3824, 0.0397], ["Sb", 0.3658, 0.1173, 0.0521], ["Sb", 0.1176, 0.8653, 0.0502], ["Sb", 0.3734, 0.6206, 0.0486], ["Sb", 0.613, 0.3601, 0.0441], ["Sb", 0.8775, 0.1188, 0.0425], ["Sb", 0.6243, 0.8703, 0.0421], ["Sb", 0.8727, 0.6239, 0.0427], ["Ga", 0.9834, 0.271, 0.9993], ["Ga", 0.2673, 0.9622, 0.009], ["Ga", 0.9796, 0.7753, 0.9985], ["Ga", 0.2924, 0.4839, 0.9931], ["Ga", 0.4478, 0.2607, 0.0028], ["Ga", 0.7813, 0.9636, 0.9977], ["Ga", 0.4583, 0.7728, 0.0019], ["Ga", 0.7554, 0.4737, 0.0033], ["O", 0.6708, 0.1947, 0.593], ["O", 0.6852, 0.9421, 0.7911], ["O", 0.3005, 0.6961, 0.6264], ["O", 0.5952, 0.3793, 0.7599], ["N", 0.3049, 0.369, 0.5844], ["N", 0.9539, 0.5858, 0.7338], ["Ta", 0.4433, 0.6694, 0.7382], ["Ti", 0.8526, 0.4787, 0.716], ["Ta", 0.419, 0.3288, 0.9147], ["Ta", 0.4593, 0.6758, 0.6111], ["O", 0.9618, 0.9517, 0.5125], ["N", 0.3278, 0.7365, 0.7789], ["N", 0.3084, 0.3218, 0.5075], ["Ta", 0.5423, 0.1299, 0.6212], ["Ta", 0.4067, 0.6009, 0.9179], ["N", 0.7098, 0.3845, 0.687], ["Ta", 0.8948, 0.4164, 0.9316], ["O", 0.7636, 0.591, 0.6744], ["O", 0.6108, 0.3901, 0.6144], ["Ti", 0.1577, 0.1442, 0.6973], ["Ti", 0.2726, 0.2748, 0.6282], ["Ti", 0.6285, 0.08, 0.5284], ["Ti", 0.4053, 0.0944, 0.704], ["O", 0.8602, 0.2075, 0.6508], ["Ti", 0.6379, 0.5208, 0.6753], ["O", 0.9046, 0.7573, 0.6528], ["N", 0.266, 0.5735, 0.9468], ["Ti", 0.8348, 0.4174, 0.8252], ["O", 0.8834, 0.2635, 0.8156], ["O", 0.1215, 0.3727, 0.8531], ["O", 0.7293, 0.0306, 0.9523], ["O", 0.3148, 0.9629, 0.5855], ["O", 0.919, 0.1016, 0.7751], ["Ta", 0.2581, 0.7732, 0.6721], ["O", 0.5846, 0.0469, 0.8814], ["Ti", 0.1656, 0.8114, 0.7718], ["Ti", 0.1225, 0.6177, 0.9297], ["N", 0.4343, 0.2355, 0.6119], ["O", 0.5687, 0.5708, 0.7225], ["O", 0.3465, 0.5553, 0.7206], ["O", 0.4351, 0.0514, 0.8025], ["N", 0.3915, 0.3772, 0.9712], ["Ta", 0.1734, 0.3376, 0.7983], ["O", 0.0045, 0.5193, 0.9314], ["Ti", 0.7196, 0.7383, 0.5683], ["O", 0.4145, 0.5316, 0.4957], ["Ti", 0.2839, 0.4258, 0.7087], ["O", 0.2847, 0.3545, 0.7564], ["O", 0.357, 0.11, 0.5263], ["O", 0.5612, 0.7931, 0.7415], ["O", 0.7507, 0.8902, 0.8761], ["O", 0.2926, 0.1286, 0.6607], ["Ti", 0.5508, 0.9111, 0.7756], ["Ti", 0.0951, 0.599, 0.7426], ["Ti", 0.9403, 0.083, 0.668], ["N", 0.4924, 0.3946, 0.551], ["O", 0.8128, 0.1132, 0.8716], ["O", 0.343, 0.0246, 0.8826], ["O", 0.8813, 0.8691, 0.9799], ["O", 0.4371, 0.2229, 0.8692], ["Ti", 0.0713, 0.5813, 0.8289], ["Ti", 0.4635, 0.085, 0.858], ["O", 0.3381, 0.8745, 0.5042], ["O", 0.835, 0.3952, 0.7651], ["O", 0.9104, 0.9561, 0.8213], ["O", 0.1647, 0.7265, 0.7174], ["O", 0.5319, 0.0339, 0.5754], ["N", 0.5077, 0.5608, 0.6441], ["O", 0.6858, 0.4694, 0.8317], ["O", 0.0134, 0.1559, 0.7126], ["O", 0.9315, 0.489, 0.6601], ["Ti", 0.8189, 0.8787, 0.6524], ["Ti", 0.7232, 0.0199, 0.8992], ["O", 0.6377, 0.1947, 0.6654], ["O", 0.013, 0.5889, 0.5988], ["Ta", 0.2822, 0.063, 0.7924], ["O", 0.2112, 0.1739, 0.5905], ["O", 0.1448, 0.4992, 0.7871], ["N", 0.3933, 0.7808, 0.6982], ["O", 0.7925, 0.6228, 0.5915], ["O", 0.5756, 0.3521, 0.9109], ["O", 0.4757, 0.684, 0.9566], ["O", 0.6494, 0.1115, 0.4717], ["Ti", 0.0957, 0.1653, 0.5492], ["O", 0.8058, 0.351, 0.5838], ["O", 0.1259, 0.6378, 0.8754], ["Ti", 0.6257, 0.5145, 0.7793], ["Ta", 0.54, 0.5544, 0.5326], ["O", 0.4877, 0.0226, 0.6586], ["Ti", 0.2016, 0.0229, 0.6124], ["O", 0.5938, 0.6225, 0.4796], ["Ti", 0.6639, 0.4609, 0.8944], ["O", 0.8644, 0.3661, 0.9883], ["O", 0.9468, 0.3492, 0.7097], ["N", 0.9329, 0.1596, 0.549], ["O", 0.7503, 0.4908, 0.945], ["Ta", 0.64, 0.3306, 0.5567], ["O", 0.0022, 0.2912, 0.9369], ["O", 0.0702, 0.9102, 0.7495], ["O", 0.502, 0.8472, 0.8235], ["O", 0.674, 0.4703, 0.5313], ["O", 0.9551, 0.4734, 0.5289], ["O", 0.3735, 0.884, 0.9854], ["N", 0.1261, 0.1369, 0.4954], ["O", 0.7571, 0.0188, 0.5443], ["O", 0.512, 0.8107, 0.6339], ["Ti", 0.3128, 0.4599, 0.5358], ["Ti", 0.9287, 0.9495, 0.7539], ["N", 0.266, 0.0856, 0.7367], ["N", 0.2401, 0.2402, 0.9122], ["O", 0.1064, 0.3906, 0.6207], ["O", 0.3751, 0.453, 0.8898], ["O", 0.8681, 0.8137, 0.7655], ["O", 0.3614, 0.6932, 0.8765], ["O", 0.0542, 0.3167, 0.552], ["O", 0.0913, 0.0733, 0.6537], ["O", 0.2329, 0.1943, 0.8153], ["Ti", 0.8904, 0.6205, 0.6312], ["O", 0.6804, 0.8826, 0.6779], ["Ta", 0.8948, 0.3162, 0.5378], ["O", 0.7548, 0.2092, 0.7391], ["O", 0.0714, 0.7255, 0.9588], ["O", 0.2109, 0.0411, 0.9648], ["Ti", 0.0697, 0.4769, 0.5703], ["O", 0.5585, 0.5621, 0.8968], ["O", 0.4305, 0.1707, 0.9515], ["O", 0.0597, 0.2878, 0.7722], ["O", 0.0854, 0.0195, 0.5758], ["O", 0.8963, 0.9928, 0.6202], ["N", 0.9277, 0.5417, 0.8225], ["N", 0.8822, 0.9716, 0.6985], ["O", 0.4823, 0.2072, 0.7174], ["Ti", 0.7421, 0.2837, 0.6391], ["Ti", 0.6357, 0.2745, 0.721], ["Ti", 0.9001, 0.2495, 0.7553], ["O", 0.4857, 0.9808, 0.7298], ["Ti", 0.7899, 0.867, 0.8237], ["O", 0.1789, 0.5249, 0.5388], ["O", 0.7584, 0.7607, 0.517], ["O", 0.2184, 0.9076, 0.6541], ["Ti", 0.3981, 0.9772, 0.5391], ["Ta", 0.4213, 0.718, 0.8235], ["O", 0.5468, 0.2153, 0.531], ["O", 0.0424, 0.1506, 0.864], ["Ti", 0.5359, 0.8788, 0.6829], ["O", 0.1472, 0.4952, 0.6997], ["Ti", 0.1004, 0.2633, 0.8918], ["O", 0.1777, 0.2915, 0.6826], ["O", 0.22, 0.9294, 0.805], ["Ti", 0.393, 0.2513, 0.5465], ["O", 0.7549, 0.5803, 0.7606], ["O", 0.3609, 0.3875, 0.6619], ["N", 0.4036, 0.5573, 0.5745], ["N", 0.571, 0.6846, 0.5658], ["Ti", 0.0507, 0.402, 0.671], ["N", 0.826, 0.39, 0.8822], ["O", 0.7444, 0.2527, 0.5194], ["N", 0.0736, 0.7012, 0.7911], ["O", 0.7535, 0.8505, 0.6008], ["Ta", 0.9044, 0.0125, 0.5596], ["Ti", 0.9174, 0.1172, 0.8341], ["O", 0.7937, 0.7182, 0.8263], ["Ta", 0.4503, 0.4279, 0.6111], ["O", 0.8844, 0.3357, 0.4789], ["Ti", 0.87, 0.6637, 0.7833], ["Ta", 0.3037, 0.1074, 0.9292], ["N", 0.5078, 0.6145, 0.7955], ["O", 0.5344, 0.9736, 0.5062]]}, "definitions": "The barrier for holes is the channel's valence edge less the insulator's, and that for electrons is the insulator's conduction edge less the channel's. By our own rule, the glass's valence edge passes over one filled level for every 20 anions, which in oxides usually puts it 0.2 to 0.7 eV under the highest, and with nitrogen can put it further. Its conduction edge passes over up to as many empty levels that are spread over fewer than ten atoms.", "run_times": ["r²SCAN and HSE06 on the channel's crystal in our DFT code (8 atoms): 64 s on 16 vCPUs (AMD EPYC).", "melt, quench and vibrations of the glass with PET-MAD, 6 runs (109 atoms): 1,966 to 2,389 s each on 4 vCPUs (AMD EPYC).", "r²SCAN relaxation of the glass in our DFT code, 6 runs (109 atoms): 270 to 823 s each on 16 vCPUs (AMD EPYC).", "levels of the glass in our DFT code, once with HSE06 and twice with dielectric-dependent PBE0, 6 runs (109 atoms): 324 to 640 s each on 16 vCPUs (AMD EPYC, Intel Xeon).", "melt and quench of the insulator on the channel with PET-MAD, 10 runs (256 atoms): 622 to 1,309 s each on 16 vCPUs (AMD EPYC, Intel Xeon).", "r²SCAN relaxation of the stack in our DFT code, 10 runs (256 atoms): 350 to 679 s each on 16 vCPUs (AMD EPYC, Intel Xeon)."]}